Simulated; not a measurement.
{"formula": "ThTi2O6", "space_group": "C2/m", "property": "Bader charges", "method": {"name": "r²SCAN, with Bader's analysis of the density", "program": "our DFT code", "known_error": "In our tests on over 100 crystals, our DFT code's and VASP's mean charges of an element differed by 0.01 e in the median, and by about 0.3 e at most, in perchlorates, where our DFT code's match a calculation with all the electrons."}, "notes": ["A Bader charge is not an oxidation state: in a salt it's usually smaller, and in an alloy it also counts how the atoms share the space.", "Our own script averages the atoms' charges, and gives any maximum of the density on a bond between two like atoms of a non-metal or metalloid to those atoms.", "The values leave out spin–orbit coupling.", "The remaining notes are on the crystal's structure and ground state.", "In a wide-gap oxide of Ti, V, Nb, Ta, Mo or W, the gap in r²SCAN is typically 0 to 15% below the measured edge of absorption, by our tests."], "values": {"mean_charges_e": {"Th": 2.85, "Ti": 2.35, "O": -1.26}, "mean_basin_volumes_Å3": {"Th": 17.6, "Ti": 7.0, "O": 14.1}}, "structure": {"cell": {"a": 9.852, "b": 3.823, "c": 7.05, "beta": 119.07}, "sites": [["Th", "2a", 0, 0, 0], ["Ti", "4i", 0.1765, 0, 0.6062], ["O", "4i", 0.0237, 0, 0.6879], ["O", "4i", 0.2791, 0, 0.4056], ["O", "4i", 0.3439, 0, 0.8899]], "relaxed_in": "r²SCAN", "starting_structure": "a measured one from the Crystallography Open Database"}, "ground_state": {"method": "r²SCAN", "program": "our DFT code", "energy_above_hull_meV_per_atom": 0, "magnetic_order": "none"}, "run_times": {"this_property": ["Our DFT code, r²SCAN single point with Bader charges (9 atoms, 360 k-points): 16 s on 4 vCPUs (AMD EPYC)."]}}